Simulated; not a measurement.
{"formula": "Rh2SnSb", "space_group": "P2_1/m", "property": "Mössbauer parameters", "of": {"nucleus": "121Sb"}, "method": {"name": "r²SCAN", "program": "dft", "known_error": "In our tests its isomer shifts missed 16 measured ones by 0.5 mm/s on average, and its quadrupole couplings missed 83 measured ones of various elements, three of them Sb's, by 10% in the median."}, "notes": ["The parameters are for atoms at rest. Velocities are for the γ ray of 37.13 keV. The coupling is eQVzz, for the ground level's tabulated quadrupole moment Q of −543 mb (Stone, IAEA, INDC(NDS)-0833, 2021).", "The isomer shift is against InSb, from the density at the nucleus by a straight line that is fitted to the measured shifts of 16 sites. In our tests that line put InSb itself at +0.47 mm/s, and not at zero. How well it ranks similar crystals hasn't been tested.", "Spin–orbit coupling is left out, which can move the gradients at and beside Sn and Sb. In our tests it moved some heavy elements' by next to nothing, and Bi's in Bi₂Se₃ by over half.", "Where the asymmetry is near 1, the signs and Vzz's axis say little."], "values": {"sites": {"Sb": {"isomer_shift_mm_per_s": 1.31, "quadrupole_coupling_mm_per_s": -5.39, "Vzz_1e21_V_per_m2": 12.3, "asymmetry": 0.85, "Vzz_axis": "at 86° to its shortest bond (to Rh)"}}}, "structure": {"cell": {"a": 5.831, "b": 3.877, "c": 6.564, "beta": 90.02}, "sites": [["Rh", "2e", 0.0049, 0.25, 0.2896], ["Rh", "2e", 0.5069, 0.25, 0.1985], ["Sn", "2e", 0.6962, 0.25, 0.5841], ["Sb", "2e", 0.2015, 0.25, 0.9115]], "relaxed_in": "r²SCAN", "starting_structure": "a calculated one from the Open Quantum Materials Database"}, "ground_state": {"method": "r²SCAN", "program": "dft", "energy_above_hull_meV_per_atom": 0, "magnetic_order": "none"}, "notes_on_the_results": {"notes": ["By Löwdin's projections, Sb's valence shell holds 1.56 s and 3.19 p electrons, of which the p orbital along the axis of Vzz holds 1.01 electrons, and the two across it 1.09 each on average. These counts move charge from anions to cations, so they compare only between sites with like neighbours, and to about 0.03 electron. In our tests an imbalance of under 0.2 electron followed the gradient poorly. In a few test crystals an s electron was worth about −19 mm/s of shift, and a p electron +1."]}, "run_times": {"this_property": ["r²SCAN single point with electric field gradients, 2 runs (8 atoms): 21 s (1,232 k-points) and 28 s (2,700 k-points) on 16 vCPUs (AMD EPYC).", "r²SCAN single point (8 atoms, 600 k-points): 12 s on 16 vCPUs (AMD EPYC).", "Together these used 16 vCPU-minutes."]}}